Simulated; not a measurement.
{"formula": "Cu4CdZnSn2S8", "space_group": "P-42m", "property": "point defect", "of": {"defect": "In on Cd's site"}, "method": {"name": "r²SCAN supercell at one k-point, searched from several starting structures in PBEsol, corrected for its size, and set against HSE06's band edges", "program": "VASP 6.6.1, with our DFT code for the band edges and the permittivity, and pydefect 0.10.1 for the correction"}, "notes": ["Only the nearest neighbours are listed, so longer bonds may be left out.", "The remaining notes are on the crystal's structure and ground state.", "r²SCAN puts Cu's and Ag's filled d levels too high, so such a compound's gap is typically 0.6 to 1.1 eV too narrow, and can close."], "caution": "Some of these results are doubtful; see the notes after them.", "values": {"host_band_gap_eV": 1.14, "stable_charges": [1, 0], "transition_levels": [{"charges": "+1/0", "above_valence_band_eV": 1.12, "below_conduction_band_eV": 0.01, "kind": "shallow donor"}], "formation_energy_with_fermi_level_at_valence_band_top_eV": {"+1": -0.45, "0": 0.68, "-1": 2.39}, "formation_energy_with_fermi_level_in_mid_gap_eV": 0.12, "growth_for_these_energies": {"favours_the_defect": "most", "chemical_potentials_from_elements_at_0_K_eV": {"In": -1.09, "Cd": -0.99}, "in_equilibrium_with": ["the phases into which the crystal would decompose, in its place", "solid CdS from the Materials Project", "solid SnS from the Materials Project", "solid Cu₃SnS₄ from Alexandria", "solid CuInS₂ from the Materials Project"]}}, "structure": {"cell": {"a": 5.488, "c": 10.894}, "sites": [["Cu", "4m", 0, 0.5, 0.256], ["Cd", "1a", 0, 0, 0], ["Zn", "1b", 0.5, 0.5, 0.5], ["Sn", "1c", 0, 0, 0.5], ["Sn", "1d", 0.5, 0.5, 0], ["S", "4n", 0.2569, 0.2569, 0.142], ["S", "4n", 0.2558, 0.2558, 0.6303]], "relaxed_in": "r²SCAN", "starting_structure": "a calculated one from the Materials Project"}, "ground_state": {"method": "r²SCAN", "program": "our DFT code", "energy_above_hull_meV_per_atom": 10, "magnetic_order": "none"}, "notes_on_the_results": {"notes": ["Charges from +1 to −1 were calculated, in a supercell of 64 atoms whose images lie 11.0 Å apart. There, at one mean-value k-point, away from Γ, VASP relaxed eleven defect structures with PBEsol, and then, with r²SCAN, the best at each charge that the defect held. A relaxation stops, often at its first step in the second functional, once it is predicted to gain under 4 meV more in the first or 8 meV in the second, and that gain is counted. One that runs out of steps may have up to 50 meV left. The size correction (after Kumagai and Oba) uses a static permittivity of 11.0 to 11.5 by axis, from our DFT code's perturbation theory with r²SCAN. That functional gives this crystal a direct gap of only 0.31 eV, so the permittivity is a rough one, from a coarse k-mesh that avoids the points of high symmetry.", "Aligned by the mean electrostatic potential, HSE06's valence-band top lies 0.68 eV below r²SCAN's, and its conduction-band bottom 0.12 eV above r²SCAN's, whose gap is 0.33 eV with the supercell's settings. These values leave out spin–orbit coupling, which narrows the ground state's gap by 0.02 eV. Unless it is said below, a deep level stays put while those edges move, so its depth changes by that edge's shift.", "The level (+1/0) is shallow: no deeper state of its electron was found by a search that began in PBEsol, and a hydrogen-like model with a calculated band mass of 0.13 free-electron masses binds it by roughly 0.014 eV. No negative state was found to be stable in the gap (though the crossing (+1/−1) lies only 0.28 eV inside the conduction band).", "At a charge of +1, it has 4 S at 2.49 Å, where Cd had 4 S at 2.52 Å.", "At a charge of −1 it or the atoms near it can rearrange, but the best such structure that was found misses being stable by 0.58 eV where it comes nearest: it has 4 S at 2.47 to 2.59 Å, where Cd had 4 S at 2.52 Å, and lies 0.5 Å off the site, and one S atom has moved 1.1 Å off its site.", "These energies put the crystal 10 meV per atom above its competing phases of other formulas, which is within the functional's error, so it is taken as level with them, which narrows the chemical potentials' range or fixes them.", "At a charge of −1 the extra electrons spread widely from each of the search's usual starting structures that settled in PBEsol, whose conduction band lies too low. So four distorted starting structures were relaxed again at a k-point where that band lies 0.30 eV higher. The lowest structure that kept those electrons localised was relaxed in r²SCAN at the usual k-point, and kept them there too.", "With the Fermi level less than 0.45 eV above the valence-band top its energy is below zero, so it would form until it had pushed the Fermi level back."], "on_the_method": {"known_error": "Twenty donors' levels were 0.15 eV from measured ones on average, but the seven deeper than 0.1 eV were 0.4 off and the worst 1.4; formation energies were 0.5 eV off for Schottky and Frenkel pairs, nearly all in halides, and a like calculation of neutral oxygen vacancies was 0.8 eV off."}}, "run_times": {"this_property": ["Our DFT code, r²SCAN single point (16 atoms, 36 k-points): 11 s on 4 vCPUs (Intel Xeon).", "Our DFT code, HSE06 single point with band energies (16 atoms, 75 k-points, bands at 4 k-points): 4.2 min on 16 vCPUs (Intel Xeon).", "Our DFT code, r²SCAN single point with band energies (16 atoms, 64 k-points, bands at 4 k-points): 12 s on 4 vCPUs (Intel Xeon).", "Our DFT code, r²SCAN DFPT permittivity and Born charges with their ground state (16 atoms, 32 k-points): 3.0 min on 16 vCPUs (Intel Xeon).", "Our DFT code, r²SCAN DFPT Γ-point phonons with their ground state (16 atoms, 32 k-points): 17 min on 16 vCPUs (Intel Xeon).", "pydefect, finite-size charge corrections, 12 runs: 2 to 4 s each on 4 vCPUs (AMD EPYC), summing to 34 s.", "Its runs, timed or not, include those on the perfect crystal, and any on an element, but not those behind its hull of competing phases."]}}